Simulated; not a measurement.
{"formula": "Y5In2Bi2", "space_group": "Cmce", "property": "relaxed structure and formation energy", "method": {"name": "r²SCAN+rVV10", "program": "dft", "known_error": "On compounds with a large volume per atom in our tests, it missed measured formation enthalpies by 0.06 eV per atom and volumes by 1.7% on average. Its competing phases and elements may have used any of our builds. Put on one zero, their energies agreed within 0.13 meV per atom in nine of ten, but about one magnetic run in fifty ended in another state."}, "notes": ["A learned potential took the relaxation's first steps, and DFT finished it. No distortion of lower symmetry was looked for, except any that an order of spins or orbitals brings, so the crystal may be unstable against one.", "The values with spin–orbit coupling rest on a further run, with no atom moved and the spins started along c. All the others leave it out.", "The hull is built from a list of measured and predicted phases of these elements, in the same method. Most of those were relaxed by a learned potential and then loosely by DFT, which in a few left the potential's cell as it was.", "In our tests the cohesive energies of 22 transition metals missed by 0.4 eV per atom on average, and a compound carries its elements' errors in proportion.", "Without spin–orbit coupling, which lowers free atoms of Tl, Pb, Bi and Po, the cohesive energy is too high.", "A label such as Y1 counts that element's sites, in the structure's order.", "The formation energy is relative to hcp Y (ferromagnetic in r²SCAN+rVV10, unlike the real metal; the moments lower that metal by about 40 meV per Y atom), fcc In and rhombohedral Bi.", "Our list of phases has no other structure of this formula, so none was compared."], "caution": "Some of these results are doubtful; see the notes after them.", "values": {"formation_energy_eV_per_atom": -0.859, "energy_above_hull_meV_per_atom": 0, "cohesive_energy_eV_per_atom": 4.43, "band_gap_eV": 0.0, "states_at_fermi_level_per_eV_per_atom": null, "unenhanced_sommerfeld_coefficient_mJ_per_K2_per_mol_of_atoms": null, "density_g_per_cm3": 6.92, "volume_Å3_per_atom": 29.12, "magnetic_order": "ferromagnetic", "kind_of_order_is_decided_in_this_method": false, "net_moment_μB_per_formula_unit": 0.95, "formation_energy_with_spin_orbit_eV_per_atom": -0.849, "band_gap_with_spin_orbit_eV": 0.0, "states_at_fermi_level_with_spin_orbit_per_eV_per_atom": null, "dimensions_of_bonding": 3, "is_polar": false, "nearest_neighbours_Å": {"In–In": 2.97, "Y–In": 3.14, "Y–Bi": 3.2}, "neighbours": {"Y1": "4 In (2 at 3.21 and 2 at 3.22 Å), 2 Bi at 3.22 Å and 8 Y (4 at 3.68 and 4 at 3.70 Å)", "Y2": "3 In (1 at 3.14, 1 at 3.21 and 1 at 3.22 Å), 3 Bi (1 at 3.20, 1 at 3.24 and 1 at 3.26 Å) and 4 Y at 3.68 to 3.92 Å", "In": "1 In at 2.97 Å and 8 Y (2 at 3.14, 3 at 3.21 and 3 at 3.22 Å)", "Bi": "7 Y at 3.20 to 3.26 Å"}, "lowest_mixture_of_other_formulas": [{"formula": "Y3In2", "space_group": "I4/mcm", "share_of_atoms": 0.556, "formation_energy_eV_per_atom": -0.598, "structure_is_by_analogy": true}, {"formula": "YBi", "space_group": "Fm-3m", "share_of_atoms": 0.444, "formation_energy_eV_per_atom": -1.141, "structure_is_from": "the Materials Project"}], "energy_above_that_mixture_meV_per_atom": -20}, "structure": {"cell": {"a": 15.693, "b": 8.171, "c": 8.174}, "sites": [["Y", "4a", 0, 0, 0], ["Y", "16g", 0.1327, 0.1689, 0.333], ["In", "8f", 0, 0.1289, 0.6284], ["Bi", "8d", 0.2053, 0, 0]], "relaxed_in": "r²SCAN+rVV10", "before_relaxation": {"source": "a calculated one from the Alexandria database", "space_group": "Cmce", "cell": {"a": 15.84, "b": 8.216, "c": 8.215}, "sites": [["Y", "4a", 0, 0, 0], ["Y", "16g", 0.1334, 0.1695, 0.3324], ["In", "8f", 0, 0.1296, 0.6288], ["Bi", "8d", 0.2056, 0, 0]]}}, "notes_on_the_results": {"notes": ["The relaxed crystal is itself among the listed phases, one from Alexandria.", "The magnetic order is undecided, since a rougher run with opposed spins, which are slight within the atomic spheres, ended near or below parallel spins and wasn't followed up. DFT often gives a metal weak moments that the real one lacks, so this one's may not be real.", "No value is given for the states at the Fermi level or the Sommerfeld coefficient, since the states vary too steeply with energy there for an average to describe them."]}, "run_times": {"relaxation_and_ground_state": ["The learned potential PET-MAD, first guess at the structure, which DFT may not use (18 atoms): 14 s on 4 vCPUs (AMD EPYC).", "r²SCAN+rVV10 single point (18 atoms, 16 k-points, spin-polarised): 39 s on 4 vCPUs (AMD EPYC).", "r²SCAN+rVV10 single point, 13 runs: from 10 s (18 atoms, 90 k-points, light settings) to 1.8 min (18 atoms, 90 k-points, spin-polarised, light settings) on 16 vCPUs (AMD EPYC), summing to 7.5 min.", "r²SCAN+rVV10 relaxation, 2 runs (18 atoms, 90 k-points): 21 s (4 steps) and 47 s (spin-polarised, 5 steps) on 16 vCPUs (AMD EPYC).", "r²SCAN+rVV10 single point with band energies, 3 runs (18 atoms, 200 k-points, spin-polarised): from 39 s (bands at 10 k-points) to 69 s (bands at 100 k-points) on 16 vCPUs (AMD EPYC), summing to 2.6 min.", "r²SCAN+rVV10 single point with density of states (18 atoms, 36 k-points, 288-point k-mesh for the density of states, spin-polarised): 27 s on 16 vCPUs (AMD EPYC).", "r²SCAN+rVV10+SOC single point with density of states (18 atoms, 36 k-points, 288-point k-mesh for the density of states): 85 s on 16 vCPUs (AMD EPYC).", "Together these used 3.6 vCPU-hours."]}}